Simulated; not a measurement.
{"material": "amorphous Ga₀.₆Hf₀.₄O₁.₇ on AlGaAs₂", "family": "amorphous insulators on silicon, germanium and other cubic channels", "design": {"channel": "AlGaAs2", "host": "Ga", "guest": "Hf", "share": 0.4, "nitrogen": 0}, "what": "one periodic stack of amorphous Ga₀.₆Hf₀.₄O₁.₇ and AlGaAs₂(001), with two interfaces", "formula": "Al24Ga56Hf21As40O102", "method": "A stack is periodic, with two abrupt interfaces on AlGaAs₂(001), and has no native oxide, interlayer, hydrogen or fixed charge. Both of the channel's faces end in Al and Ga. The insulator has just enough extra anions to take the electrons of the faces' cut bonds. The channel is an unstrained, ordered cell of eight atoms, and not a random alloy. The insulator was melted and quenched between the faces by the learned potential PET-MAD, with every mass set to 25 u, under restraints that keep the channel whole, its back bonds free of anions, the anions apart and the film unpolarised. Then r²SCAN relaxed it for up to about eight steps at one k-point, with the channel's inner planes held, and lined up the two sides by the potentials at their atoms. The insulator's edges are medians over 6 cells of the glass alone, which PET-MAD quenched and r²SCAN relaxed. They are from PBE0 with 1/ε∞ of exact exchange, in one snapshot of PET-MAD's zero-point and 300 K vibrations. The channel's edges are HSE06's at r²SCAN's lattice, with the valence edge raised as spin–orbit coupling raises r²SCAN's. The code is our DFT code, but for the channel's lattice and spin–orbit shift and the glass's ε∞, which are VASP's.", "check_against_measurements": {"summary": "This method failed its check, against internal photoemission from one group on 12 channels and photoemission from seven groups on silicon. Between channels, a change in the insulator's conduction edge over the channel's valence edge was 0.68 eV off (root mean square), where 0.5 was allowed and predicting no change gives 0.70. A change of insulator was 0.69 eV off for electrons, against 0.64, and 0.87 for holes, against 0.92. Without silica, both were about twice as far off as predicting no change. Against internal photoemission, the conduction edges of insulators other than silica lay 0.5 eV too low on silicon, on average, and 0.5 eV too high on germanium. Barriers for holes were 0.7 eV too high on average, and Al₂O₃'s and HfO₂'s on silicon 0.9 to 2.3 eV too high. Nine of the alloy channels weren't compared, SiGe among them. The channel's gap, which the barrier for electrons subtracts, is unchecked, as are the density, the permittivity and the bonds.", "properties": {}}, "caveats": ["The potential feels no long-range field, and it sets where the ions near the interface end up, and so the interface's dipole. Melting eight pairs again in r²SCAN moved their mean barriers by up to 0.7 eV, and the standard errors leave that out.", "A stack has a gap if r²SCAN gives it over 0.3 eV at its one k-point. The others are averaged in, and the mean is unsound if they are the majority.", "By our own rule, a cell is partly crystallised if its cations' strongest Bragg peak is over half a perfect crystal's. Glassy ones have 0.15 to 0.4 of it, and some lie between.", "The hybrid's gaps of these glasses can miss those of real films by about 2 eV either way. Silica's is 9.9 eV against a measured 8.9 (Afanas'ev and Stesmans, 2000)."], "this_stack": {"electron_barrier_ev": 0.494, "hole_barrier_ev": 3.1, "r2scan_gap_at_one_k_point_ev": 1.92}, "mean_of_all_stacks": {"electron_barrier_ev": 0.3, "hole_barrier_ev": 3.294, "percent_with_a_gap": 100.0}, "partly_crystallised": false, "strongest_bragg_peak_of_the_cations": 0.327, "mean_atom_of_the_channel_faces": {"bonds_to_insulator_anions": 2.0, "bonds_to_insulator_cations": 0.125, "bonds_along_the_face": 0.0, "share_with_under_four_bonds": 0.062}, "largest_force_left_ev_angstrom": 0.141, "quench_ps": 14.7, "structure_from_learned_potential": {"lattice_angstrom": [[11.347, 0.0, 0.0], [0.0, 11.347, 0.0], [0.0, 0.0, 31.559]], "sites_fractional": [["Al", 0.0178, 0.0214, 0.4435], ["Ga", 0.2216, 0.241, 0.45], ["Al", 0.0675, 0.5636, 0.4663], ["Ga", 0.2681, 0.7687, 0.4415], ["Al", 0.4942, 0.0028, 0.4588], ["Ga", 0.7204, 0.2187, 0.4443], ["Al", 0.5162, 0.5339, 0.4529], ["Ga", 0.7347, 0.7407, 0.4394], ["As", 0.1196, 0.3952, 0.4106], ["As", 0.3734, 0.1294, 0.4093], ["As", 0.1264, 0.8815, 0.4008], ["As", 0.3825, 0.628, 0.4016], ["As", 0.6208, 0.3814, 0.4079], ["As", 0.8753, 0.1294, 0.4017], ["As", 0.6158, 0.8855, 0.4039], ["As", 0.8938, 0.623, 0.4112], ["Al", 0.0031, 0.2617, 0.3609], ["Ga", 0.2559, 0.0076, 0.3597], ["Al", 1.0, 0.7494, 0.3601], ["Ga", 0.2517, 0.5001, 0.3606], ["Al", 0.4981, 0.2527, 0.3621], ["Ga", 0.7493, 0.9991, 0.359], ["Al", 0.5035, 0.7548, 0.3583], ["Ga", 0.7574, 0.4989, 0.3632], ["As", 0.1246, 0.125, 0.3146], ["As", 0.3754, 0.375, 0.3146], ["As", 0.1246, 0.625, 0.3146], ["As", 0.3754, 0.875, 0.3146], ["As", 0.6246, 0.125, 0.3146], ["As", 0.8754, 0.375, 0.3146], ["As", 0.6246, 0.625, 0.3146], ["As", 0.8754, 0.875, 0.3146], ["Al", 0.0, 0.0, 0.2697], ["Ga", 0.25, 0.25, 0.2697], ["Al", 0.0, 0.5, 0.2697], ["Ga", 0.25, 0.75, 0.2697], ["Al", 0.5, 0.0, 0.2697], ["Ga", 0.75, 0.25, 0.2697], ["Al", 0.5, 0.5, 0.2697], ["Ga", 0.75, 0.75, 0.2697], ["As", 0.1246, 0.375, 0.2247], ["As", 0.3754, 0.125, 0.2247], ["As", 0.1246, 0.875, 0.2247], ["As", 0.3754, 0.625, 0.2247], ["As", 0.6246, 0.375, 0.2247], ["As", 0.8754, 0.125, 0.2247], ["As", 0.6246, 0.875, 0.2247], ["As", 0.8754, 0.625, 0.2247], ["Al", 0.0, 0.25, 0.1798], ["Ga", 0.25, 0.0, 0.1798], ["Al", 0.0, 0.75, 0.1798], ["Ga", 0.25, 0.5, 0.1798], ["Al", 0.5, 0.25, 0.1798], ["Ga", 0.75, 0.0, 0.1798], ["Al", 0.5, 0.75, 0.1798], ["Ga", 0.75, 0.5, 0.1798], ["As", 0.1246, 0.125, 0.1348], ["As", 0.3754, 0.375, 0.1348], ["As", 0.1246, 0.625, 0.1348], ["As", 0.3754, 0.875, 0.1348], ["As", 0.6246, 0.125, 0.1348], ["As", 0.8754, 0.375, 0.1348], ["As", 0.6246, 0.625, 0.1348], ["As", 0.8754, 0.875, 0.1348], ["Al", 0.9979, 0.0034, 0.0887], ["Ga", 0.2511, 0.2461, 0.0889], ["Al", 0.0085, 0.4952, 0.0897], ["Ga", 0.2516, 0.7465, 0.0911], ["Al", 0.5062, 0.9979, 0.0864], ["Ga", 0.7464, 0.2455, 0.09], ["Al", 0.4956, 0.508, 0.0901], ["Ga", 0.7473, 0.7505, 0.0886], ["As", 0.1221, 0.3628, 0.0431], ["As", 0.3848, 0.1325, 0.0423], ["As", 0.1336, 0.8755, 0.0471], ["As", 0.3709, 0.6285, 0.0429], ["As", 0.6187, 0.3788, 0.0475], ["As", 0.8626, 0.1181, 0.0435], ["As", 0.6213, 0.8605, 0.0377], ["As", 0.8872, 0.6306, 0.0462], ["Al", 0.9662, 0.2592, 0.9983], ["Ga", 0.2767, 0.9806, 0.0036], ["Al", 0.006, 0.7632, 0.0006], ["Ga", 0.268, 0.474, 0.0023], ["Al", 0.4867, 0.2835, 0.9954], ["Ga", 0.7769, 0.959, 0.9957], ["Al", 0.466, 0.761, 0.9897], ["Ga", 0.7875, 0.4658, 0.0151], ["Ga", 0.0727, 0.5138, 0.7427], ["Hf", 0.631, 0.1332, 0.534], ["Ga", 0.1357, 0.9123, 0.7378], ["O", 0.9994, 0.964, 0.8874], ["Hf", 0.9638, 0.5923, 0.5752], ["Hf", 0.9767, 0.6304, 0.829], ["O", 0.3795, 0.419, 0.7852], ["O", 0.5898, 0.5701, 0.5497], ["O", 0.6171, 0.1057, 0.4668], ["O", 0.832, 0.4595, 0.5543], ["O", 0.3188, 0.7112, 0.5439], ["Ga", 0.6817, 0.0506, 0.8006], ["Ga", 0.2196, 0.23, 0.6175], ["O", 0.8927, 0.8416, 0.6477], ["Ga", 0.9073, 0.8611, 0.9197], ["Ga", 0.8596, 0.1908, 0.854], ["O", 0.9669, 0.9734, 0.57], ["O", 0.1827, 0.1001, 0.5823], ["O", 0.6818, 0.9217, 0.842], ["O", 0.7549, 0.9328, 0.9351], ["Ga", 0.2669, 0.9991, 0.6195], ["O", 0.5696, 0.9706, 0.765], ["O", 0.9678, 0.6276, 0.7622], ["Ga", 0.62, 0.8258, 0.7429], ["O", 0.6696, 0.7023, 0.7783], ["Ga", 0.0797, 0.5762, 0.9261], ["O", 0.0519, 0.5029, 0.5178], ["O", 0.5397, 0.7985, 0.5501], ["O", 0.3946, 0.8907, 0.9724], ["O", 0.62, 0.6416, 0.4678], ["O", 0.8048, 0.5801, 0.8251], ["O", 0.0424, 0.435, 0.5948], ["O", 0.3727, 0.1854, 0.7909], ["Hf", 0.4958, 0.4866, 0.6446], ["O", 0.0709, 0.7717, 0.7039], ["Ga", 0.5784, 0.2083, 0.9035], ["Hf", 0.2622, 0.5266, 0.8153], ["Ga", 0.6757, 0.0013, 0.8924], ["O", 0.0518, 0.71, 0.9522], ["Hf", 0.8304, 0.0595, 0.712], ["O", 0.5914, 0.6896, 0.869], ["O", 0.8739, 0.7474, 0.8797], ["O", 0.2671, 0.8199, 0.749], ["Hf", 0.515, 0.1448, 0.6541], ["O", 0.5198, 0.3152, 0.64], ["Ga", 0.4586, 0.8205, 0.655], ["Ga", 0.8534, 0.3003, 0.5426], ["Hf", 0.311, 0.3854, 0.9085], ["O", 0.1227, 0.1925, 0.7938], ["Ga", 0.1483, 0.748, 0.538], ["O", 0.9141, 0.8719, 0.9798], ["O", 0.1237, 0.9354, 0.8023], ["O", 0.5093, 0.7538, 0.7102], ["Hf", 0.1151, 0.1971, 0.7271], ["O", 0.6289, 0.8438, 0.6364], ["O", 0.7979, 0.6633, 0.7009], ["O", 0.221, 0.5684, 0.7485], ["O", 0.8853, 0.3119, 0.8151], ["O", 0.5802, 0.2273, 0.9592], ["Ga", 0.4457, 0.6433, 0.5718], ["O", 0.122, 0.1149, 0.4697], ["Ga", 0.8233, 0.2922, 0.7619], ["Ga", 0.973, 0.9426, 0.8275], ["O", 0.9803, 0.7406, 0.5357], ["Ga", 0.8317, 0.4981, 0.6833], ["O", 0.1354, 0.9276, 0.6426], ["Hf", 0.1103, 0.119, 0.9151], ["Hf", 0.2772, 0.8134, 0.815], ["O", 0.8812, 0.3783, 0.9833], ["O", 0.3573, 0.8134, 0.877], ["O", 0.8571, 0.0572, 0.8194], ["O", 0.2402, 0.3093, 0.5036], ["Ga", 0.6581, 0.7022, 0.5235], ["O", 0.9592, 0.9726, 0.4916], ["O", 0.6918, 0.1321, 0.6726], ["O", 0.7628, 0.8927, 0.7251], ["Ga", 0.8722, 0.8784, 0.5291], ["O", 0.3798, 0.8966, 0.6027], ["Ga", 0.7089, 0.5321, 0.7808], ["O", 0.0141, 0.5288, 0.8793], ["O", 0.333, 0.137, 0.6407], ["O", 0.2067, 0.5001, 0.9465], ["O", 0.4751, 0.6683, 0.948], ["O", 0.4798, 0.6678, 0.6282], ["Ga", 0.0127, 0.3728, 0.6468], ["Hf", 0.0794, 0.0633, 0.5318], ["O", 0.3756, 0.675, 0.7956], ["O", 0.2228, 0.0536, 0.7274], ["O", 0.7707, 0.788, 0.4953], ["O", 0.0062, 0.2392, 0.54], ["O", 0.7731, 0.6866, 0.5761], ["O", 0.7604, 0.2421, 0.5008], ["Hf", 0.4127, 0.05, 0.7447], ["O", 0.2214, 0.0055, 0.949], ["Ga", 0.793, 0.2031, 0.6345], ["Ga", 0.7119, 0.5251, 0.5842], ["O", 0.0759, 0.4655, 0.8005], ["O", 0.7358, 0.1521, 0.756], ["Hf", 0.3608, 0.9631, 0.9101], ["O", 0.0134, 0.1566, 0.963], ["Ga", 0.6166, 0.9185, 0.5852], ["O", 0.9376, 0.214, 0.7279], ["O", 0.1107, 0.6919, 0.5994], ["O", 0.4477, 0.2129, 0.7157], ["Hf", 0.3511, 0.6718, 0.7282], ["Ga", 0.0685, 0.3194, 0.8297], ["O", 0.5996, 0.1671, 0.8281], ["Ga", 0.4482, 0.67, 0.8921], ["O", 0.1543, 0.6849, 0.8291], ["O", 0.2262, 0.246, 0.9245], ["O", 0.6163, 0.4131, 0.7986], ["O", 0.5647, 0.0714, 0.5964], ["O", 0.8503, 0.3478, 0.6512], ["O", 0.4564, 0.9831, 0.6849], ["O", 0.245, 0.343, 0.5801], ["O", 0.1612, 0.6854, 0.4788], ["O", 0.9068, 0.0903, 0.6525], ["O", 0.4682, 0.3136, 0.8807], ["Ga", 0.1491, 0.7607, 0.6511], ["Hf", 0.7262, 0.7432, 0.8405], ["O", 0.7381, 0.1584, 0.8927], ["O", 0.5151, 0.2608, 0.539], ["Hf", 0.3752, 0.8833, 0.5337], ["O", 0.9781, 0.9654, 0.7309], ["O", 0.4819, 0.0174, 0.5169], ["O", 0.6737, 0.526, 0.6417], ["O", 0.89, 0.586, 0.6325], ["O", 0.5186, 0.0452, 0.9029], ["O", 0.3838, 0.3823, 0.974], ["O", 0.3523, 0.9709, 0.8005], ["O", 0.9077, 0.8067, 0.8013], ["O", 0.7802, 0.4386, 0.7374], ["O", 0.2182, 0.3772, 0.8528], ["O", 0.2076, 0.3377, 0.7264], ["O", 0.4149, 0.4956, 0.7009], ["O", 0.4279, 0.479, 0.492], ["O", 0.7585, 0.2147, 0.5791], ["O", 0.1051, 0.2434, 0.658], ["Ga", 0.1154, 0.3653, 0.5433], ["Ga", 0.2458, 0.0951, 0.8147], ["Hf", 0.7683, 0.729, 0.6415], ["O", 0.3003, 0.7425, 0.6711], ["Hf", 0.4942, 0.3029, 0.8167], ["Hf", 0.3886, 0.3716, 0.5372], ["O", 0.0016, 0.4691, 0.6943], ["O", 0.4114, 0.4852, 0.5877], ["O", 0.3786, 0.8706, 0.469], ["O", 0.1942, 0.9107, 0.5331], ["Ga", 0.979, 0.9644, 0.627], ["O", 0.2495, 0.0554, 0.8715], ["Ga", 0.3674, 0.3561, 0.7304], ["O", 0.7338, 0.9674, 0.5492], ["O", 0.0121, 0.2201, 0.8733], ["O", 0.3555, 0.5468, 0.8727], ["Hf", 0.9114, 0.7774, 0.7332]]}, "structure_after_r2scan": {"lattice_angstrom": [[11.347, 0.0, 0.0], [0.0, 11.347, 0.0], [0.0, 0.0, 31.559]], "sites_fractional": [["Al", 0.016, 0.0179, 0.4435], ["Ga", 0.2192, 0.2372, 0.4502], ["Al", 0.0649, 0.5597, 0.4662], ["Ga", 0.2665, 0.7661, 0.4417], ["Al", 0.4929, 0.9987, 0.4591], ["Ga", 0.7196, 0.2153, 0.4446], ["Al", 0.5142, 0.5293, 0.4529], ["Ga", 0.7338, 0.7364, 0.4397], ["As", 0.1185, 0.3922, 0.4106], ["As", 0.3721, 0.128, 0.41], ["As", 0.1262, 0.8794, 0.4009], ["As", 0.3807, 0.6254, 0.4021], ["As", 0.621, 0.3783, 0.4083], ["As", 0.8743, 0.1272, 0.4019], ["As", 0.6161, 0.8819, 0.4045], ["As", 0.8927, 0.6204, 0.4113], ["Al", 0.0018, 0.2598, 0.3609], ["Ga", 0.2554, 0.0067, 0.3598], ["Al", 0.9988, 0.7482, 0.3601], ["Ga", 0.2501, 0.4985, 0.3605], ["Al", 0.4973, 0.2515, 0.3622], ["Ga", 0.748, 0.9974, 0.359], ["Al", 0.5018, 0.753, 0.3585], ["Ga", 0.7557, 0.4975, 0.363], ["As", 0.1246, 0.125, 0.3146], ["As", 0.3754, 0.375, 0.3146], ["As", 0.1246, 0.625, 0.3146], ["As", 0.3754, 0.875, 0.3146], ["As", 0.6246, 0.125, 0.3146], ["As", 0.8754, 0.375, 0.3146], ["As", 0.6246, 0.625, 0.3146], ["As", 0.8754, 0.875, 0.3146], ["Al", 0.0, 0.0, 0.2697], ["Ga", 0.25, 0.25, 0.2697], ["Al", 0.0, 0.5, 0.2697], ["Ga", 0.25, 0.75, 0.2697], ["Al", 0.5, 0.0, 0.2697], ["Ga", 0.75, 0.25, 0.2697], ["Al", 0.5, 0.5, 0.2697], ["Ga", 0.75, 0.75, 0.2697], ["As", 0.1246, 0.375, 0.2247], ["As", 0.3754, 0.125, 0.2247], ["As", 0.1246, 0.875, 0.2247], ["As", 0.3754, 0.625, 0.2247], ["As", 0.6246, 0.375, 0.2247], ["As", 0.8754, 0.125, 0.2247], ["As", 0.6246, 0.875, 0.2247], ["As", 0.8754, 0.625, 0.2247], ["Al", 0.0, 0.25, 0.1798], ["Ga", 0.25, 0.0, 0.1798], ["Al", 0.0, 0.75, 0.1798], ["Ga", 0.25, 0.5, 0.1798], ["Al", 0.5, 0.25, 0.1798], ["Ga", 0.75, 0.0, 0.1798], ["Al", 0.5, 0.75, 0.1798], ["Ga", 0.75, 0.5, 0.1798], ["As", 0.1246, 0.125, 0.1348], ["As", 0.3754, 0.375, 0.1348], ["As", 0.1246, 0.625, 0.1348], ["As", 0.3754, 0.875, 0.1348], ["As", 0.6246, 0.125, 0.1348], ["As", 0.8754, 0.375, 0.1348], ["As", 0.6246, 0.625, 0.1348], ["As", 0.8754, 0.875, 0.1348], ["Al", 0.9984, 0.0022, 0.0885], ["Ga", 0.2523, 0.2453, 0.0891], ["Al", 0.0081, 0.4945, 0.0896], ["Ga", 0.2533, 0.7449, 0.0915], ["Al", 0.506, 0.9978, 0.0862], ["Ga", 0.7474, 0.2446, 0.0899], ["Al", 0.4981, 0.5051, 0.0896], ["Ga", 0.7471, 0.7505, 0.0891], ["As", 0.1212, 0.3607, 0.0431], ["As", 0.3846, 0.1318, 0.0412], ["As", 0.1339, 0.8716, 0.0469], ["As", 0.371, 0.6258, 0.0427], ["As", 0.6195, 0.375, 0.0457], ["As", 0.8618, 0.1167, 0.0429], ["As", 0.6207, 0.8588, 0.0377], ["As", 0.8852, 0.6294, 0.0461], ["Al", 0.9662, 0.2586, 0.9982], ["Ga", 0.2753, 0.9782, 0.0038], ["Al", 0.0042, 0.7604, 0.001], ["Ga", 0.2659, 0.4725, 0.0023], ["Al", 0.487, 0.2813, 0.9934], ["Ga", 0.7774, 0.9558, 0.9955], ["Al", 0.4661, 0.7575, 0.99], ["Ga", 0.7874, 0.4654, 0.0136], ["Ga", 0.0676, 0.5123, 0.7427], ["Hf", 0.6304, 0.1283, 0.5337], ["Ga", 0.1299, 0.9064, 0.7379], ["O", 0.9966, 0.9539, 0.8876], ["Hf", 0.9622, 0.5876, 0.5752], ["Hf", 0.9712, 0.6271, 0.8295], ["O", 0.3771, 0.4175, 0.7856], ["O", 0.5875, 0.5652, 0.5493], ["O", 0.6161, 0.1016, 0.4667], ["O", 0.8299, 0.4532, 0.5547], ["O", 0.3182, 0.7056, 0.5431], ["Ga", 0.6741, 0.0483, 0.8027], ["Ga", 0.216, 0.2234, 0.6179], ["O", 0.8884, 0.8341, 0.6478], ["Ga", 0.9111, 0.8467, 0.9212], ["Ga", 0.858, 0.1817, 0.8547], ["O", 0.9637, 0.9687, 0.5704], ["O", 0.1795, 0.0935, 0.5828], ["O", 0.6765, 0.9169, 0.8426], ["O", 0.7533, 0.9167, 0.9357], ["Ga", 0.2632, 0.9927, 0.6201], ["O", 0.5616, 0.9677, 0.7665], ["O", 0.9631, 0.6248, 0.7625], ["Ga", 0.6139, 0.8242, 0.7433], ["O", 0.6655, 0.6987, 0.7778], ["Ga", 0.0694, 0.569, 0.9264], ["O", 0.0506, 0.4987, 0.5179], ["O", 0.5377, 0.7935, 0.5499], ["O", 0.3937, 0.8875, 0.9729], ["O", 0.6182, 0.6376, 0.4676], ["O", 0.8005, 0.5757, 0.8247], ["O", 0.0422, 0.4314, 0.5952], ["O", 0.3801, 0.1867, 0.7909], ["Hf", 0.4929, 0.4812, 0.6448], ["O", 0.0667, 0.7647, 0.7043], ["Ga", 0.5761, 0.1995, 0.9002], ["Hf", 0.2556, 0.5235, 0.8158], ["Ga", 0.6754, 0.9912, 0.8944], ["O", 0.0333, 0.7072, 0.9499], ["Hf", 0.8243, 0.0567, 0.7134], ["O", 0.5861, 0.6839, 0.8682], ["O", 0.8724, 0.7399, 0.8786], ["O", 0.2655, 0.8179, 0.7485], ["Hf", 0.5122, 0.14, 0.6537], ["O", 0.517, 0.3101, 0.64], ["Ga", 0.4552, 0.8141, 0.655], ["Ga", 0.8522, 0.2945, 0.5433], ["Hf", 0.3063, 0.3818, 0.9093], ["O", 0.126, 0.1891, 0.7944], ["Ga", 0.1471, 0.7433, 0.5378], ["O", 0.9173, 0.8743, 0.981], ["O", 0.1104, 0.9141, 0.8009], ["O", 0.5059, 0.7486, 0.7105], ["Hf", 0.1111, 0.1922, 0.7275], ["O", 0.6252, 0.838, 0.6359], ["O", 0.7939, 0.6577, 0.7007], ["O", 0.2163, 0.5649, 0.7487], ["O", 0.882, 0.3044, 0.8159], ["O", 0.5763, 0.2253, 0.9558], ["Ga", 0.4432, 0.6366, 0.5715], ["O", 0.1206, 0.1102, 0.4701], ["Ga", 0.8168, 0.2888, 0.7631], ["Ga", 0.9649, 0.9329, 0.828], ["O", 0.9792, 0.7365, 0.5361], ["Ga", 0.8309, 0.4932, 0.6828], ["O", 0.1309, 0.9206, 0.6426], ["Hf", 0.1071, 0.1119, 0.9158], ["Hf", 0.2682, 0.8118, 0.8147], ["O", 0.8876, 0.3821, 0.9825], ["O", 0.3519, 0.8101, 0.8763], ["O", 0.8527, 0.0504, 0.8192], ["O", 0.2381, 0.3055, 0.5037], ["Ga", 0.6559, 0.6977, 0.5233], ["O", 0.9574, 0.9686, 0.4916], ["O", 0.6881, 0.1303, 0.6737], ["O", 0.7559, 0.89, 0.7252], ["Ga", 0.8704, 0.8742, 0.5292], ["O", 0.3773, 0.8917, 0.603], ["Ga", 0.7082, 0.5312, 0.7794], ["O", 0.0089, 0.5204, 0.8788], ["O", 0.3309, 0.131, 0.6406], ["O", 0.1993, 0.4982, 0.9468], ["O", 0.4714, 0.6667, 0.9475], ["O", 0.4758, 0.6621, 0.6281], ["Ga", 0.0115, 0.3684, 0.647], ["Hf", 0.0766, 0.0584, 0.5321], ["O", 0.3687, 0.6728, 0.7957], ["O", 0.2161, 0.0489, 0.7257], ["O", 0.7697, 0.783, 0.4955], ["O", 0.0053, 0.2344, 0.5406], ["O", 0.7714, 0.6803, 0.5761], ["O", 0.7597, 0.2362, 0.5013], ["Hf", 0.4053, 0.0452, 0.7438], ["O", 0.217, 0.9978, 0.9491], ["Ga", 0.7903, 0.1982, 0.6351], ["Ga", 0.7091, 0.5194, 0.5838], ["O", 0.0713, 0.4602, 0.8001], ["O", 0.728, 0.149, 0.7577], ["Hf", 0.3587, 0.9561, 0.9112], ["O", 0.0119, 0.1547, 0.9631], ["Ga", 0.6132, 0.9143, 0.585], ["O", 0.9333, 0.2088, 0.7297], ["O", 0.1093, 0.6861, 0.5995], ["O", 0.4424, 0.2068, 0.7153], ["Hf", 0.3475, 0.6671, 0.7287], ["Ga", 0.0634, 0.3157, 0.8303], ["O", 0.5968, 0.1675, 0.8322], ["Ga", 0.4427, 0.6665, 0.8916], ["O", 0.1498, 0.679, 0.8297], ["O", 0.2229, 0.2406, 0.9237], ["O", 0.6188, 0.409, 0.7971], ["O", 0.563, 0.0668, 0.5968], ["O", 0.8491, 0.3427, 0.6513], ["O", 0.454, 0.9764, 0.6852], ["O", 0.2441, 0.336, 0.5805], ["O", 0.1589, 0.6815, 0.4784], ["O", 0.9013, 0.0832, 0.6535], ["O", 0.4627, 0.3125, 0.8808], ["Ga", 0.145, 0.7543, 0.6515], ["Hf", 0.7217, 0.7388, 0.8403], ["O", 0.7398, 0.1467, 0.8941], ["O", 0.5136, 0.2556, 0.5386], ["Hf", 0.3738, 0.8784, 0.5336], ["O", 0.9719, 0.959, 0.7298], ["O", 0.4822, 0.0118, 0.5172], ["O", 0.6701, 0.5209, 0.6413], ["O", 0.8879, 0.5807, 0.6326], ["O", 0.5168, 0.0353, 0.9032], ["O", 0.3812, 0.3809, 0.9734], ["O", 0.3379, 0.9737, 0.7994], ["O", 0.894, 0.8016, 0.801], ["O", 0.7797, 0.4346, 0.737], ["O", 0.2135, 0.3728, 0.8528], ["O", 0.2055, 0.3313, 0.7265], ["O", 0.4113, 0.4894, 0.7011], ["O", 0.4256, 0.4739, 0.492], ["O", 0.7567, 0.209, 0.5797], ["O", 0.1016, 0.2376, 0.6585], ["Ga", 0.1145, 0.3612, 0.5437], ["Ga", 0.2555, 0.1082, 0.8179], ["Hf", 0.7635, 0.7223, 0.6413], ["O", 0.2964, 0.7364, 0.6714], ["Hf", 0.4942, 0.3074, 0.8177], ["Hf", 0.3871, 0.3659, 0.5372], ["O", 0.0001, 0.4656, 0.6941], ["O", 0.4094, 0.4789, 0.5879], ["O", 0.3776, 0.868, 0.4689], ["O", 0.1926, 0.9055, 0.5331], ["Ga", 0.9743, 0.958, 0.6276], ["O", 0.2506, 0.052, 0.8721], ["Ga", 0.3644, 0.3506, 0.7312], ["O", 0.731, 0.9625, 0.5491], ["O", 0.0112, 0.2108, 0.8727], ["O", 0.3502, 0.543, 0.8726], ["Hf", 0.9049, 0.7735, 0.733]]}, "definitions": "The barrier for holes is the channel's valence edge less the insulator's, and that for electrons is the insulator's conduction edge less the channel's. By our own rule, the glass's valence edge passes over one filled level for every 20 anions, which in oxides usually puts it 0.2 to 0.7 eV under the highest, and with nitrogen can put it further. Its conduction edge passes over up to as many empty levels that are spread over fewer than ten atoms.", "run_times": ["r²SCAN and HSE06 on the channel's crystal in our DFT code (8 atoms): 41 s on 16 vCPUs (AMD EPYC).", "melt, quench and vibrations of the glass with PET-MAD, 6 runs (108 atoms): 5,828 to 6,264 s each on 4 vCPUs (AMD EPYC).", "r²SCAN relaxation of the glass in our DFT code, 6 runs (108 atoms): 236 to 1,474 s each on 16 vCPUs (AMD EPYC, Intel Xeon).", "levels of the glass in our DFT code, once with HSE06 and twice with dielectric-dependent PBE0, 6 runs (108 atoms): 441 to 980 s each on 16 vCPUs (AMD EPYC, Intel Xeon).", "melt and quench of the insulator on the channel with PET-MAD, 10 runs (243 atoms): 698 to 1,610 s each on 16 vCPUs (AMD EPYC, Intel Xeon).", "r²SCAN relaxation of the stack in our DFT code, 10 runs (243 atoms): 259 to 1,030 s each on 16 vCPUs (AMD EPYC, Intel Xeon)."]}